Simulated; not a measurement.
{"material": "amorphous SiO₂/largely crystalline HfO₂ with an oxide layer of 50% Ag and 50% V", "family": "dipole layers between amorphous silica and largely crystalline hafnia", "design": {"dopant": "Ag", "codopant": "V", "share": 50}, "added_cations_1e14_per_cm2": {"Ag": 3.63, "V": 3.63}, "method": "Learned potentials made this structure. NEP89 quenched the two films, and PET-MAD relaxed them, and then, with every mass set to 25 u, melted the middle of the stack at 5000 K, held it at 3200 K for 4.5 ps, cooled it to 1400 K in 9 ps and then to 100 K, and relaxed it. r²SCAN at 500 eV (PAW, Γ point, dipole correction) then relaxed it for up to 12 steps, towards 0.12 eV/Å. Atoms tagged 0 stayed where the potentials put them, and those tagged 2 moved as one body. The undoped stacks' and crystalline oxides' values were calculated beforehand in the DFT code, with the same PAW files. A threshold shift is the vacuum step of a blank, which is the same stack with a layer of HfO₂, less this stack's.", "check_against_measurements": "This method missed its check: for six elements, differences between mean shifts were 0.32 V off, where 0.25 was allowed and predicting no change gives 0.44. That supports a large change's direction, and not its size. The other quantities are unchecked. No measured shift was compared for Ag. No measured shift was compared for V.", "limits": "There is no silicon channel, gate metal or fixed charge, and the layer was put at the interface by hand. The potentials have no explicit long-range electrostatics. PET-MAD's energies favour large dipoles more than r²SCAN's do, so it probably exaggerates differences between layers. The slab's free faces can set its gap. The melt's height is fixed by an assumed volume for each oxide, which the added thickness mostly repeats.", "note": "This is one small glass. Its step scatters from glass to glass by 0.6 to 1.2 V, depending on the layer, so only the mean of many is a prediction. A state's shares are as the DFT code divides it among the atoms, and another division would give other shares.", "zero_of_the_shifts": "The blank only adds HfO₂ to HfO₂, which should shift nothing, yet its vacuum step lies 0.26 ± 0.05 V from that of the stack with no layer, for an unknown cause. So the zero of these shifts is unsure by about that much, and those from the blank were mostly more negative than the measured ones.", "threshold_shift_of_all_cells_V": {"mean": -0.588, "standard_error": 0.077, "cells": 123, "mean_from_the_stack_with_no_layer": -0.32}, "r2SCAN": {"vacuum_step_hafnia_less_silica_eV": -1.351, "slab_gap_eV": 2.488, "highest_filled_state_shares": {"O": 0.42, "Si": 0.01, "Hf": 0.01, "Ag": 0.55, "V": 0.02}, "lowest_empty_state_shares": {"O": 0.27, "Si": 0.0, "Hf": 0.03, "Ag": 0.01, "V": 0.69}, "threshold_shift_V": 0.061, "largest_force_left_eV_per_angstrom": 0.104, "dopants": {"Ag": {"effective_coordination_number": 2.93, "oxygen_bond_angstrom": 2.298, "share_of_its_oxygens_on_Si": 0.09, "share_of_its_oxygens_on_Hf": 0.36}, "V": {"effective_coordination_number": 3.67, "oxygen_bond_angstrom": 1.709, "share_of_its_oxygens_on_Si": 0.07, "share_of_its_oxygens_on_Hf": 0.53}}, "Si_O_Si_bridges": 47, "oxygens_on_one_Si": 2, "O_O_bonds": 0}, "structure_from_the_learned_potentials": {"cell_angstrom": [10.5, 10.5, 29.0], "elements": "O Si O Si O O O Si Si Si Si O O O O O O O Si O O O O O O O O Si Si O O O Si Si Si Si O O O O O Si O Si Si O O Si O O O Si Si Si O O Si O O O O O O O O O O Si Si O O Si O O O Hf Hf O O O O Hf Hf O O Hf O O O Hf Hf O Hf O O O O O O Hf Hf Hf O Hf Hf O O O O O O O O O Hf Hf Hf O O O O Hf Hf O O O Hf O O Hf O Hf Hf O Hf O O O O Hf O O O O O O O Ag Ag V O O V Ag O O O O V O Ag V O O", "tags": "00011100100010000111001100100010110000110000111000011111110011111011111012211122112222122111112111222211121111111112222122222211112121212212222211111111111111111111", "positions_angstrom": [[5.39, 8.342, 5.666], [2.246, 3.444, 5.75], [2.34, 6.485, 7.734], [2.315, 8.996, 11.38], [9.103, 5.18, 10.543], [6.139, 9.318, 12.473], [1.194, 2.421, 5.032], [0.856, 8.887, 6.248], [7.802, 4.414, 9.925], [4.861, 2.137, 6.364], [2.404, 6.354, 6.105], [0.125, 1.775, 7.358], [9.586, 9.558, 10.254], [1.341, 10.381, 5.811], [5.27, 7.155, 7.982], [6.27, 3.005, 6.376], [5.158, 4.375, 8.225], [3.259, 3.712, 9.746], [1.642, 1.38, 11.087], [5.583, 6.788, 12.325], [3.773, 2.955, 5.458], [7.704, 4.504, 8.26], [8.759, 9.932, 12.716], [3.994, 4.755, 11.981], [3.962, 6.274, 5.736], [1.108, 8.76, 7.846], [2.33, 8.102, 10.026], [6.443, 4.4, 7.229], [5.823, 9.786, 6.28], [7.312, 9.922, 5.691], [7.273, 0.316, 9.948], [1.628, 7.661, 5.51], [5.606, 5.18, 12.104], [6.893, 1.718, 10.65], [0.986, 2.712, 8.338], [5.941, 8.342, 8.837], [6.418, 5.698, 6.237], [5.719, 9.681, 7.908], [2.606, 0.076, 11.127], [0.829, 8.948, 12.108], [4.353, 1.982, 7.916], [0.433, 1.247, 5.854], [5.031, 0.62, 5.806], [8.786, 10.09, 6.244], [10.067, 9.956, 11.755], [5.16, 8.413, 10.238], [3.555, 8.478, 12.295], [1.553, 7.498, 8.748], [9.752, 8.802, 5.981], [9.444, 0.815, 5.392], [1.853, 4.984, 5.415], [2.738, 4.062, 11.235], [0.139, 5.166, 10.002], [5.117, 8.24, 11.846], [0.21, 0.955, 11.744], [2.276, 2.641, 11.899], [7.214, 10.418, 12.959], [5.467, 2.343, 10.187], [0.121, 3.906, 8.985], [8.699, 10.322, 7.859], [7.54, 8.311, 9.136], [6.47, 4.961, 10.706], [6.228, 4.399, 13.347], [0.322, 6.61, 9.306], [1.474, 1.744, 9.527], [2.088, 3.343, 7.349], [1.376, 4.969, 11.074], [8.305, 9.751, 9.294], [4.569, 3.104, 9.051], [7.998, 2.84, 10.302], [6.923, 1.351, 12.233], [5.295, 6.881, 6.38], [4.893, 6.628, 15.632], [7.738, 0.605, 23.964], [7.41, 9.355, 22.15], [4.616, 5.895, 19.848], [7.367, 0.851, 18.431], [0.7, 7.657, 20.27], [10.178, 0.61, 23.913], [4.881, 9.361, 21.954], [5.99, 5.698, 18.369], [2.107, 4.206, 18.569], [1.047, 4.105, 22.439], [2.487, 4.104, 23.965], [4.928, 7.609, 23.912], [8.883, 5.855, 23.539], [8.49, 5.692, 18.269], [7.738, 4.105, 23.968], [2.16, 2.355, 22.151], [9.862, 2.412, 19.842], [7.239, 7.402, 18.466], [5.241, 8.259, 17.854], [7.275, 4.116, 18.83], [4.344, 9.424, 15.289], [2.488, 0.604, 23.965], [0.711, 5.881, 18.317], [0.614, 2.354, 18.144], [0.767, 0.647, 20.243], [7.41, 2.356, 22.152], [3.632, 5.854, 23.54], [3.633, 9.353, 23.539], [6.297, 4.106, 22.44], [8.752, 4.118, 20.261], [9.89, 5.837, 19.844], [9.569, 9.296, 19.931], [2.16, 9.355, 22.151], [3.164, 2.349, 18.351], [5.982, 7.649, 20.253], [8.723, 0.282, 16.813], [0.815, 4.064, 20.217], [5.878, 0.254, 17.111], [6.014, 4.112, 20.395], [6.007, 2.545, 18.365], [3.543, 4.126, 20.063], [4.644, 2.358, 19.838], [1.046, 0.605, 22.44], [8.884, 2.355, 23.541], [10.178, 4.11, 23.909], [10.132, 2.362, 21.955], [5.998, 0.523, 20.104], [7.738, 7.605, 23.964], [1.047, 7.605, 22.437], [8.883, 9.355, 23.54], [2.487, 7.603, 23.963], [10.131, 9.364, 21.953], [10.131, 5.864, 21.954], [4.59, 9.304, 19.777], [3.215, 5.893, 18.33], [8.767, 0.714, 20.03], [1.973, 7.556, 18.596], [2.16, 5.853, 22.15], [2.069, 0.72, 18.748], [6.297, 7.605, 22.439], [3.503, 0.611, 20.158], [6.296, 0.604, 22.438], [8.664, 7.461, 20.034], [7.41, 5.854, 22.153], [10.178, 7.61, 23.91], [3.42, 7.639, 20.089], [3.632, 2.354, 23.541], [4.882, 2.361, 21.956], [4.928, 4.109, 23.912], [4.928, 0.606, 23.911], [4.881, 5.864, 21.955], [0.146, 9.156, 18.16], [10.385, 9.133, 15.416], [9.752, 3.534, 15.529], [1.998, 9.845, 15.159], [9.319, 5.698, 16.116], [5.439, 0.34, 15.497], [4.716, 1.765, 15.196], [8.505, 2.563, 18.28], [9.428, 9.239, 16.723], [8.016, 3.854, 14.327], [1.838, 3.952, 16.474], [7.823, 9.345, 18.752], [2.914, 9.467, 18.387], [2.588, 7.685, 16.547], [4.27, 7.923, 16.36], [1.212, 1.436, 15.62], [4.808, 4.111, 15.14], [0.602, 2.792, 16.309], [8.356, 7.818, 16.686], [6.925, 0.148, 14.535]]}, "structure_after_r2SCAN": {"cell_angstrom": [10.5, 10.5, 29.0], "elements": "O Si O Si O O O Si Si Si Si O O O O O O O Si O O O O O O O O Si Si O O O Si Si Si Si O O O O O Si O Si Si O O Si O O O Si Si Si O O Si O O O O O O O O O O Si Si O O Si O O O Hf Hf O O O O Hf Hf O O Hf O O O Hf Hf O Hf O O O O O O Hf Hf Hf O Hf Hf O O O O O O O O O Hf Hf Hf O O O O Hf Hf O O O Hf O O Hf O Hf Hf O Hf O O O O Hf O O O O O O O Ag Ag V O O V Ag O O O O V O Ag V O O", "tags": "00011100100010000111001100100010110000110000111000011111110011111011111012211122112222122111112111222211121111111112222122222211112121212212222211111111111111111111", "positions_angstrom": [[5.39, 8.342, 5.666], [2.246, 3.444, 5.75], [2.34, 6.485, 7.734], [2.32, 8.998, 11.37], [9.101, 5.184, 10.538], [6.154, 9.313, 12.44], [1.194, 2.421, 5.032], [0.856, 8.887, 6.248], [7.801, 4.417, 9.923], [4.861, 2.137, 6.364], [2.404, 6.354, 6.105], [0.125, 1.775, 7.358], [9.592, 9.571, 10.243], [1.341, 10.381, 5.811], [5.27, 7.155, 7.982], [6.27, 3.005, 6.376], [5.158, 4.375, 8.225], [3.254, 3.711, 9.732], [1.65, 1.38, 11.079], [5.588, 6.788, 12.301], [3.773, 2.955, 5.458], [7.704, 4.504, 8.26], [8.763, 9.934, 12.702], [3.991, 4.768, 11.958], [3.962, 6.274, 5.736], [1.108, 8.76, 7.846], [2.333, 8.095, 10.023], [6.443, 4.4, 7.229], [5.823, 9.786, 6.28], [7.312, 9.922, 5.691], [7.269, 0.324, 9.931], [1.628, 7.661, 5.51], [5.602, 5.184, 12.076], [6.891, 1.721, 10.642], [0.986, 2.712, 8.338], [5.941, 8.342, 8.837], [6.418, 5.698, 6.237], [5.719, 9.681, 7.908], [2.61, 0.075, 11.111], [0.831, 8.942, 12.089], [4.353, 1.982, 7.916], [0.433, 1.247, 5.854], [5.031, 0.62, 5.806], [8.786, 10.09, 6.244], [10.073, 9.956, 11.747], [5.149, 8.419, 10.224], [3.559, 8.479, 12.281], [1.553, 7.498, 8.748], [9.752, 8.802, 5.981], [9.444, 0.815, 5.392], [1.853, 4.984, 5.415], [2.739, 4.066, 11.222], [0.135, 5.168, 9.998], [5.12, 8.241, 11.832], [0.223, 0.952, 11.741], [2.288, 2.64, 11.885], [7.217, 10.415, 12.94], [5.464, 2.349, 10.187], [0.121, 3.906, 8.985], [8.699, 10.322, 7.859], [7.539, 8.314, 9.139], [6.463, 4.969, 10.678], [6.226, 4.382, 13.3], [0.318, 6.61, 9.296], [1.48, 1.744, 9.521], [2.088, 3.343, 7.349], [1.369, 4.963, 11.068], [8.303, 9.756, 9.294], [4.569, 3.104, 9.05], [7.996, 2.844, 10.297], [6.924, 1.346, 12.218], [5.295, 6.881, 6.38], [4.842, 6.642, 15.478], [7.637, 0.586, 23.848], [7.309, 9.336, 22.034], [4.541, 5.881, 19.737], [7.301, 0.844, 18.325], [0.616, 7.641, 20.152], [10.078, 0.591, 23.797], [4.781, 9.342, 21.838], [5.915, 5.691, 18.265], [2.04, 4.186, 18.46], [0.947, 4.086, 22.323], [2.386, 4.085, 23.85], [4.828, 7.591, 23.796], [8.783, 5.836, 23.423], [8.423, 5.675, 18.147], [7.637, 4.086, 23.852], [2.06, 2.336, 22.036], [9.78, 2.397, 19.726], [7.177, 7.391, 18.341], [5.172, 8.237, 17.72], [7.205, 4.108, 18.728], [4.283, 9.463, 15.19], [2.387, 0.585, 23.849], [0.643, 5.865, 18.199], [0.537, 2.317, 18.019], [0.673, 0.622, 20.135], [7.309, 2.338, 22.036], [3.532, 5.836, 23.424], [3.533, 9.335, 23.423], [6.197, 4.088, 22.325], [8.663, 4.107, 20.16], [9.809, 5.82, 19.724], [9.48, 9.281, 19.82], [2.059, 9.336, 22.035], [3.089, 2.318, 18.256], [5.896, 7.638, 20.133], [8.661, 0.297, 16.733], [0.728, 4.042, 20.096], [5.796, 0.235, 17.032], [5.923, 4.099, 20.277], [5.934, 2.53, 18.266], [3.461, 4.107, 19.946], [4.561, 2.337, 19.72], [0.946, 0.586, 22.324], [8.783, 2.337, 23.425], [10.078, 4.092, 23.794], [10.032, 2.343, 21.839], [5.912, 0.503, 19.989], [7.638, 7.586, 23.849], [0.947, 7.586, 22.321], [8.782, 9.336, 23.424], [2.387, 7.585, 23.848], [10.031, 9.345, 21.838], [10.031, 5.845, 21.838], [4.51, 9.288, 19.665], [3.141, 5.879, 18.234], [8.68, 0.705, 19.925], [1.909, 7.54, 18.484], [2.059, 5.835, 22.035], [1.992, 0.692, 18.656], [6.197, 7.586, 22.324], [3.414, 0.584, 20.065], [6.196, 0.586, 22.323], [8.58, 7.438, 19.92], [7.31, 5.835, 22.037], [10.078, 7.591, 23.794], [3.339, 7.632, 19.981], [3.532, 2.335, 23.425], [4.782, 2.342, 21.841], [4.827, 4.09, 23.796], [4.828, 0.588, 23.796], [4.781, 5.845, 21.84], [0.071, 9.141, 18.05], [10.308, 9.158, 15.291], [9.727, 3.529, 15.421], [1.926, 9.816, 14.996], [9.396, 5.769, 15.984], [5.386, 0.357, 15.415], [4.71, 1.807, 15.115], [8.44, 2.56, 18.172], [9.368, 9.255, 16.614], [7.992, 3.905, 14.279], [1.806, 3.914, 16.374], [7.736, 9.334, 18.656], [2.851, 9.454, 18.267], [2.54, 7.666, 16.442], [4.211, 7.926, 16.227], [1.144, 1.409, 15.469], [4.781, 4.145, 15.116], [0.561, 2.76, 16.188], [8.307, 7.833, 16.584], [6.903, 0.132, 14.51]]}, "run_times": ["melt and quench of 2 cells with the learned potential PET-MAD, 64 runs (164 atoms): 2,254 to 5,257 s each on 4 vCPUs (AMD EPYC, Intel Xeon).", "r²SCAN relaxation, 126 runs (164 atoms): 85 to 1,202 s each on 16 vCPUs (AMD EPYC, Intel Xeon).", "HSE06 single point, 4 runs (164 atoms): 884 to 1,703 s each on 16 vCPUs (Intel Xeon)."]}